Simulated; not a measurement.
{"material": "Ag(001) on N-ended Ti₃AlN(001) (antiperovskite structure)", "family": "metal films on conducting carbides and nitrides", "design": {"metal": "Ag(001)", "substrate": "Ti3AlN(001):N"}, "interface": "Ag(001) on N-ended Ti₃AlN(001) (antiperovskite structure)", "metal_structure": "fcc", "model": "A clean film on a clean face, at 0 K. It is strained to a common cell with at least six of its atoms to a layer, and never to a smaller one or a multiple of that, even where the two lattices match, so it usually meets the face at many different sites. The work of adhesion is the work to part them, or twice the metal's surface energy if that is less. The contact angle follows from it by the Young–Dupré equation.", "method": "r²SCAN+rVV10 with PAW at 450 eV, in the DFT code. The learned potential PET-MAD searched for the face's reconstruction and the film's placing, and DFT relaxed the lowest that it found, with the ceramic's lower half held and the film's outer layers rigid. There is no dipole correction. Each material's crystal and surface energy, and an insulator's band edges, were calculated once beforehand, and aren't among this design's timed runs.", "check_against_measurements": {"summary": "The work of adhesion was compared with published wetting, mostly read at second hand (Samsonov 1980, Xiao 1996, Nicholas 1998, Frage 2002, and others). Nearly all is of liquid drops, whose works were divided by 0.78, the median ratio of the liquids' measured tensions to the calculated surface energies. Only six pairs on these crystals were scored, too few for a verdict. Changes between Ag, Cu, Co and Ni on TiN were 0.89 J/m² off, against 1.68 for predicting none. The one change of substrate was 2.7 J/m² off, against a single doubtful angle for Co on ZrN, so the least change is supported only for a change of metal. On TiN and TiC, Ag, Cu, Co and Sn came out 0.5 to 1.2 J/m² too high. Pairs that reacted in the laboratory or were disputed were left out, though some are allowed here, such as Co on TiC. The angle was not scored, and the height is unchecked. Those six are all on the rock salt structure. Two that were found later, Cu on Mo₂C and Ag on Ti₂SnC, were missed by 0.1 and 0.2 J/m². The second was calculated to wet fully, so its value is just twice silver's surface energy. The other structures are unchecked, as are films of Sb, Bi and compounds.", "properties": {"work of adhesion": {"bar": "missed, with an error in a change of 1.30 J/m² where at most 0.45 was allowed, on 4 independent changes where 8 were needed", "least_change_taken_as_resolved": "1.5 J/m²"}}}, "warnings": ["This face's ending names its highest atoms, or an ionic crystal's highest cation, which needn't make up its whole outer plane."], "work_of_adhesion_J_per_m2": 1.73, "work_to_part_J_per_m2": 1.73, "work_to_part_before_sides_relax_J_per_m2": 2.2, "work_to_part_by_PET_MAD_J_per_m2": 1.53, "given_back_as_sides_relax_J_per_m2": {"film": 0.07, "ceramic": 0.4}, "contact_angle_degrees": 70, "metal_surface_energy_J_per_m2": 1.29, "ceramic_surface_energy_mean_of_both_faces_J_per_m2": 2.02, "first_layer_above_highest_ceramic_atom_angstrom": 2.33, "first_layer_to_nearest_ceramic_atom": {"Ag–Ti": {"least_angstrom": 2.74, "mean_angstrom": 2.82, "film_atoms": 10, "film_atoms_near_the_least": 10, "near_means_within_angstrom": 0.35}, "Ag–Al": {"least_angstrom": 4.34, "mean_angstrom": 4.79, "film_atoms": 10, "film_atoms_near_the_least": 2, "near_means_within_angstrom": 0.35}, "Ag–N": {"least_angstrom": 2.47, "mean_angstrom": 3.03, "film_atoms": 10, "film_atoms_near_the_least": 2, "near_means_within_angstrom": 0.35}}, "in_the_top_angstrom_of_a_cell_of_the_bare_face": "1 N and 2 Ti", "area_angstrom2": 84.2, "film_principal_strains": [0.0072, 0.0072], "angle_as_laid_between_film_shortest_in_plane_bond_and_face_shortest_repeat_degrees": 8.1, "k_mesh": [3, 3, 1], "crystals": ["Ti₃AlN is indexed in Pm-3m, with a = 4.105 Å, as DFT relaxed it. It started from the Materials Project's entry mp-10675, which PET-MAD relaxed first."], "structure_relaxed_by_PET_MAD": {"cell_angstrom": [[4.105, 8.209, 0.0], [-8.209, 4.105, 0.0], [0.0, 0.0, 25.914]], "elements": ["Ti", "Ti", "Ti", "Ti", "Ti", "Al", "Al", "Al", "Al", "Al", "Ti", "Ti", "Ti", "Ti", "Ti", "Ti", "Ti", "Ti", "Ti", "Ti", "N", "N", "N", "N", "N", "Ti", "Ti", "Ti", "Ti", "Ti", "Al", "Al", "Al", "Al", "Al", "Ti", "Ti", "Ti", "Ti", "Ti", "Ti", "Ti", "Ti", "Ti", "Ti", "N", "N", "N", "N", "N", "Ag", "Ag", "Ag", "Ag", "Ag", "Ag", "Ag", "Ag", "Ag", "Ag", "Ag", "Ag", "Ag", "Ag", "Ag", "Ag", "Ag", "Ag", "Ag", "Ag", "Ag", "Ag", "Ag", "Ag", "Ag", "Ag", "Ag", "Ag", "Ag", "Ag", "Ag", "Ag", "Ag", "Ag", "Ag", "Ag", "Ag", "Ag", "Ag", "Ag"], "positions_angstrom": [[-2.052, 6.157, 5.5], [-2.052, 10.262, 5.5], [-6.157, 6.157, 5.5], [2.052, 6.157, 5.5], [-2.052, 2.053, 5.5], [-4.104, 4.105, 5.521], [-4.104, 8.21, 5.521], [0.0, 0.001, 5.521], [0.0, 4.105, 5.521], [0.0, 8.21, 5.521], [-2.052, 4.105, 7.528], [-2.052, 8.209, 7.528], [-6.157, 4.105, 7.528], [2.052, 4.105, 7.528], [2.052, 8.209, 7.528], [-4.105, 6.157, 7.528], [-4.105, 10.262, 7.528], [0.0, 2.052, 7.528], [0.0, 6.157, 7.528], [-4.105, 2.052, 7.528], [-2.052, 6.157, 7.528], [-2.052, 10.262, 7.528], [-6.157, 6.157, 7.528], [2.052, 6.157, 7.528], [-2.052, 2.052, 7.528], [-2.047, 6.18, 9.607], [-2.05, 10.23, 9.571], [-6.165, 6.196, 9.58], [2.055, 6.134, 9.608], [-2.042, 2.062, 9.594], [-4.098, 4.101, 9.645], [-4.102, 8.214, 9.693], [0.003, 0.014, 9.65], [0.008, 4.11, 9.708], [-0.003, 8.214, 9.688], [-2.058, 4.131, 11.701], [-2.165, 8.233, 11.848], [-6.131, 4.111, 11.701], [2.16, 4.096, 11.826], [2.046, 8.202, 11.672], [-4.103, 6.078, 11.708], [-4.101, 10.375, 11.739], [-0.006, 2.047, 11.814], [0.007, 6.173, 11.7], [-4.096, 2.028, 11.797], [-2.055, 6.184, 11.741], [-2.043, 10.274, 11.613], [-6.16, 6.157, 11.645], [2.064, 6.153, 11.743], [-2.05, 2.06, 11.696], [-5.777, 15.637, 14.344], [-6.331, 12.845, 14.375], [-6.664, 9.973, 14.258], [-2.999, 15.318, 14.302], [-8.546, 16.226, 13.989], [-9.078, 13.125, 14.25], [-9.598, 10.29, 14.268], [-3.611, 12.342, 14.015], [-11.989, 13.514, 14.274], [-8.355, 19.051, 14.349], [-4.219, 16.927, 16.327], [-4.594, 14.005, 16.338], [-4.996, 11.149, 16.301], [-5.469, 8.301, 16.357], [-7.116, 17.318, 16.313], [-7.545, 14.486, 16.32], [-7.906, 11.548, 16.337], [-9.981, 17.671, 16.229], [-10.355, 14.896, 16.166], [-10.752, 11.995, 16.35], [-5.857, 15.676, 18.376], [-6.267, 12.803, 18.376], [-6.678, 9.93, 18.376], [-2.984, 15.266, 18.376], [-8.73, 16.087, 18.376], [-9.141, 13.214, 18.376], [-9.551, 10.34, 18.376], [-3.394, 12.393, 18.376], [-12.014, 13.624, 18.376], [-8.32, 18.96, 18.376], [-4.215, 16.908, 20.414], [-4.625, 14.034, 20.414], [-5.036, 11.161, 20.414], [-5.446, 8.288, 20.414], [-7.088, 17.318, 20.414], [-7.499, 14.445, 20.414], [-7.909, 11.572, 20.414], [-9.962, 17.729, 20.414], [-10.372, 14.855, 20.414], [-10.782, 11.982, 20.414]]}, "structure_relaxed_by_DFT": {"cell_angstrom": [[4.105, 8.209, 0.0], [-8.209, 4.105, 0.0], [0.0, 0.0, 25.914]], "elements": ["Ti", "Ti", "Ti", "Ti", "Ti", "Al", "Al", "Al", "Al", "Al", "Ti", "Ti", "Ti", "Ti", "Ti", "Ti", "Ti", "Ti", "Ti", "Ti", "N", "N", "N", "N", "N", "Ti", "Ti", "Ti", "Ti", "Ti", "Al", "Al", "Al", "Al", "Al", "Ti", "Ti", "Ti", "Ti", "Ti", "Ti", "Ti", "Ti", "Ti", "Ti", "N", "N", "N", "N", "N", "Ag", "Ag", "Ag", "Ag", "Ag", "Ag", "Ag", "Ag", "Ag", "Ag", "Ag", "Ag", "Ag", "Ag", "Ag", "Ag", "Ag", "Ag", "Ag", "Ag", "Ag", "Ag", "Ag", "Ag", "Ag", "Ag", "Ag", "Ag", "Ag", "Ag", "Ag", "Ag", "Ag", "Ag", "Ag", "Ag", "Ag", "Ag", "Ag", "Ag"], "positions_angstrom": [[-2.052, 6.157, 5.5], [-2.052, 10.262, 5.5], [-6.157, 6.157, 5.5], [2.052, 6.157, 5.5], [-2.052, 2.053, 5.5], [-4.104, 4.105, 5.521], [-4.104, 8.21, 5.521], [0.0, 0.001, 5.521], [0.0, 4.105, 5.521], [0.0, 8.21, 5.521], [-2.052, 4.105, 7.528], [-2.052, 8.209, 7.528], [-6.157, 4.105, 7.528], [2.052, 4.105, 7.528], [2.052, 8.209, 7.528], [-4.105, 6.157, 7.528], [-4.105, 10.262, 7.528], [0.0, 2.052, 7.528], [0.0, 6.157, 7.528], [-4.105, 2.052, 7.528], [-2.052, 6.157, 7.528], [-2.052, 10.262, 7.528], [-6.157, 6.157, 7.528], [2.052, 6.157, 7.528], [-2.052, 2.052, 7.528], [-2.04, 6.193, 9.586], [-2.033, 10.214, 9.533], [-6.183, 6.209, 9.546], [2.053, 6.098, 9.587], [-2.046, 2.062, 9.556], [-4.1, 4.097, 9.584], [-4.104, 8.206, 9.632], [0.003, 0.008, 9.586], [-0.002, 4.11, 9.654], [0.006, 8.199, 9.632], [-2.088, 4.153, 11.608], [-2.19, 8.206, 11.814], [-6.125, 4.105, 11.63], [2.198, 4.09, 11.804], [2.075, 8.164, 11.534], [-4.104, 6.078, 11.56], [-4.104, 10.366, 11.618], [-0.029, 2.031, 11.787], [0.018, 6.169, 11.621], [-4.073, 2.014, 11.778], [-2.059, 6.177, 11.776], [-2.011, 10.256, 11.56], [-6.194, 6.145, 11.616], [2.075, 6.136, 11.786], [-2.052, 2.055, 11.655], [-5.784, 15.668, 14.237], [-6.347, 12.839, 14.243], [-6.681, 9.955, 14.174], [-3.031, 15.321, 14.218], [-8.541, 16.235, 13.904], [-9.086, 13.156, 14.181], [-9.598, 10.33, 14.17], [-3.626, 12.343, 13.927], [-11.988, 13.531, 14.166], [-8.377, 19.077, 14.204], [-4.234, 16.943, 16.204], [-4.614, 14.001, 16.193], [-5.012, 11.152, 16.161], [-5.474, 8.305, 16.223], [-7.128, 17.344, 16.165], [-7.538, 14.507, 16.175], [-7.909, 11.562, 16.205], [-9.987, 17.685, 16.077], [-10.364, 14.914, 16.038], [-10.766, 12.001, 16.214], [-5.864, 15.686, 18.199], [-6.275, 12.813, 18.199], [-6.685, 9.94, 18.199], [-2.991, 15.276, 18.199], [-8.737, 16.096, 18.199], [-9.148, 13.223, 18.199], [-9.558, 10.35, 18.199], [-3.401, 12.402, 18.199], [-12.021, 13.634, 18.199], [-8.327, 18.97, 18.199], [-4.222, 16.918, 20.237], [-4.633, 14.044, 20.237], [-5.043, 11.171, 20.237], [-5.454, 8.298, 20.237], [-7.096, 17.328, 20.237], [-7.506, 14.455, 20.237], [-7.916, 11.581, 20.237], [-9.969, 17.738, 20.237], [-10.379, 14.865, 20.237], [-10.79, 11.992, 20.237]]}, "run_times": ["search of a film's placings with PET-MAD (90 atoms): 42 s on 16 vCPUs (AMD EPYC).", "r²SCAN+rVV10 relaxation of a slab, 5 runs (40 to 90 atoms): 36 to 231 s each on 16 vCPUs (AMD EPYC)."]}